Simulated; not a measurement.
{"formula": "Ba3Nb2O2(PO4)4", "space_group": "P-1", "property": "surface energy and band edges", "of": {"face": "(0 0 1)", "termination": "O, with BaO at 0.23 Å beneath it as cut"}, "method": {"name": "r²SCAN on a slab, with HSE06 for the band edges that are marked so", "program": "dft", "known_error": "In our tests on ten faces, ionisation energies were on average 0.4 eV off in HSE06 and 0.8 in r²SCAN, and up to 1.1 and 1.7 too low (MgO), and seven faces' affinities 0.3 and 0.4 eV off on average, and up to 0.9 and 1.2; the surface energy is untested."}, "notes": ["The cut breaks 13.8 Ba–O (2.75 to 2.96 Å) bonds per nm², for the two new faces together.", "The slab is bare and stoichiometric. A learned potential (PET-OMat) chose its cut and starting positions, from which r²SCAN relaxed it, with its middle held. A reconstruction may have been missed.", "The remaining notes are on the crystal's structure and ground state.", "In a wide-gap oxide of Ti, V, Nb, Ta, Mo or W, the gap in r²SCAN is typically 0 to 15% below the measured edge of absorption, by our tests."], "values": {"surface_energy_J_per_m2": 0.42, "ionisation_energy_eV": 6.58, "electron_affinity_eV": 2.87, "ionisation_energy_hse06_eV": 7.4, "electron_affinity_hse06_eV": 2.5, "gap_at_face_eV": 3.71, "tensile_surface_stress_averaged_over_directions_N_per_m": 0.0, "outer_atoms_move_out_from_slab_middle_A": {"O": -0.01}}, "structure": {"cell": {"a": 4.943, "b": 8.986, "c": 9.564, "alpha": 87.42, "beta": 79.97, "gamma": 78.92}, "sites": [["Ba", "1a", 0, 0, 0], ["Ba", "2i", 0.5056, 0.7706, 0.4067], ["Nb", "2i", 0.2339, 0.6162, 0.7714], ["P", "2i", 0.2034, 0.6306, 0.1396], ["P", "2i", 0.3188, 0.1232, 0.2793], ["O", "2i", 0.034, 0.7525, 0.2406], ["O", "2i", 0.0462, 0.1871, 0.2169], ["O", "2i", 0.0652, 0.4902, 0.1396], ["O", "2i", 0.249, 0.0676, 0.4304], ["O", "2i", 0.232, 0.5691, 0.5956], ["O", "2i", 0.2558, 0.6919, 0.9878], ["O", "2i", 0.4677, 0.2608, 0.2865], ["O", "2i", 0.4881, 0.5718, 0.1913], ["O", "2i", 0.4935, 0.0011, 0.1797]], "relaxed_in": "r²SCAN", "starting_structure": "a measured one from the Crystallography Open Database", "slab": {"atoms": 81, "thickness_A": 28.3, "surface_cell": {"a": 4.94, "b": 8.99, "gamma": 78.9}}}, "ground_state": {"method": "r²SCAN", "program": "dft", "energy_above_hull_meV_per_atom": 0, "magnetic_order": "none"}, "run_times": {"this_property": ["The learned potential PET-OMat, first guess at the structure, which DFT may not use (27 atoms): 16 s on 4 vCPUs (AMD EPYC).", "The learned potential PET-OMat, screening and relaxations of candidate slabs, 4 runs: from 3.1 min (at most 128 atoms, 1 face) to 14 min (at most 128 atoms, 16 faces) on 16 vCPUs (Intel Xeon), summing to 27 min.", "r²SCAN relaxation in a fixed cell, 5 runs (cell with vacuum): from 48 s (54 atoms, 8 k-points, 10 steps) to 3.7 min (162 atoms, 4 k-points, 9 steps) on 16 vCPUs (AMD EPYC), summing to 8.2 min.", "r²SCAN single point, 10 runs: from 14 s (27 atoms, 45 k-points) to 1.7 min (162 atoms, 9 k-points, cell with vacuum) on 16 vCPUs (AMD EPYC), summing to 6.1 min.", "r²SCAN single point with band energies, 2 runs (cell with vacuum): 1.7 min (81 atoms, 15 k-points, bands at 29 k-points) and 4.1 min (162 atoms, 9 k-points, bands at 14 k-points) on 16 vCPUs (AMD EPYC).", "r²SCAN single point with band energies, 2 runs (27 atoms, bands at 1 k-point): 17 s (16 k-points) and 19 s (20 k-points) on 4 vCPUs (AMD EPYC).", "HSE06 single point with band energies (27 atoms, 16 k-points, bands at 1 k-point): 21 s on 16 vCPUs (AMD EPYC).", "HSE06 single point (54 atoms, 6 k-points, cell with vacuum): 19 min on 16 vCPUs (AMD EPYC).", "HSE06 single point, unfinished (108 atoms, 4 k-points, cell with vacuum): 5.0 h on 32 vCPUs (AMD EPYC).", "Together these used 178 vCPU-hours.", "These runs were for 3 cuts of its faces together."]}}